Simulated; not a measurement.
{"formula": "RbMnP3O9", "space_group": "R3", "property": "band gap", "method": {"name": "HSE06, without phonons or spin–orbit coupling", "program": "dft"}, "notes": ["Whether the gap is direct is judged in the zone of the magnetic cell, which is twice as large as the crystal's primitive cell and folds its bands.", "Excitations within a partly filled d shell can absorb light far below this gap.", "The remaining notes are on the crystal's structure and ground state.", "r²SCAN+U can choose the wrong magnetic order, or give one to a crystal that really has none."], "values": {"band_gap_eV": 5.29, "gap_type": "indirect", "least_direct_gap_eV": 5.32, "sizes_of_the_largest_moments_within_atomic_spheres_μB": {"Mn": 4.3}}, "structure": {"cell": {"a": 10.541, "c": 7.136}, "sites": [["Rb", "3a", 0, 0, 0], ["Mn", "3a", 0, 0, 0.4943], ["P", "9b", 0.0993, 0.7573, 0.3574], ["O", "9b", 0.0454, 0.6935, 0.5648], ["O", "9b", 0.0773, 0.8839, 0.3213], ["O", "9b", 0.1932, 0.0865, 0.6697]], "relaxed_in": "r²SCAN+U (U = 1.7 eV on Mn)", "starting_structure": "a calculated one from the Open Quantum Materials Database"}, "ground_state": {"method": "r²SCAN+U", "program": "dft", "energy_above_hull_meV_per_atom": 0, "band_gap_eV": 4.33, "magnetic_order": "antiferromagnetic"}, "notes_on_the_results": {"on_the_method": {"known_error": "We have no test on such salts of divalent manganese, and in our tests on ten ionic halides without moments, to which it gave 4 to 6 eV, HSE06 was 1.1 to 2.6 eV narrower than the measured band gap."}}, "run_times": {"this_property": ["HSE06 single point with band energies (28 atoms, 3×3×3 k-mesh, bands at 4 k-points, spin-polarised): 2.3 min on 16 vCPUs (Intel Xeon)."]}}